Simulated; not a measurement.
{"material": "amorphous Si₂₆As₂₂Ge₈Se₄₄", "family": "infrared chalcogenide glasses", "design": {"base": "Se", "second": "Si", "second_percent": 26, "third": "Ge", "third_percent": 8, "fourth": "As", "fourth_percent": 22}, "nominal_atomic_percent": {"As": 22.0, "Ge": 8.0, "Se": 44.0, "Si": 26.0}, "method": "One cell of this glass, which learned potentials quenched from the melt and DFT then relaxed. One cell's values scatter about the glass's. The melts were cooled under a load, which was chosen to bring six trial glasses near their measured densities. So fast a quench leaves more disorder than a real glass has, and the composition may really crystallise or unmix. VASP then calculated the cells in r²SCAN+rVV10 at one k-point, without spin. A cell counts as relaxed if no force is over 0.15 eV/Å. A learned potential proposes how the ions follow a strain or a field, and directions in which it slides are pinned. That can leave one cell's modulus a fifth too high. The moduli are Voigt's averages, an upper bound. Neighbours are counted within 0.4 Å of the sum of their covalent radii but not across four-membered rings, and their means are over the atoms. The mean bond length averages each kind of bond's median. The formation energy is from the elements' crystals and molecules, whose runs had their own cutoff and k-meshes, with no correction. The electrons' responses are plain r²SCAN's. The spectrum is of independent electrons on a finer mesh, with the empty bands raised by HSE06's shift. Tauc's line is fitted where α is 100,000 to 400,000 per cm. The index is at 1550 nm, from that spectrum alone. The index leaves out the defects' absorption, below the Tauc gap or under 0.25 eV in r²SCAN. A nearly gapless cell's index can be a fifth from the others'.", "check_against_measurements": {"summary": "Against measurements on chalcogenide films and glasses, this method's mean error, and its root-mean-square error in a change, were: density 3% low and 4% (32 cases, and 1 with no value); Young's modulus 14% low and 20% (32 cases); index 7% high and 11% (18 cases); dielectric constant κ 4% high and 24% (8 cases, and 2 with no value); Tauc gap 22% low and 29% (27 cases). Over amorphous materials of all sorts, they were 1% high and 2% for 50 bond lengths, and 1% high and 13% for 53 coordination numbers. Between like materials the Tauc gap did no better than predicting no change. There were too few cases to judge dielectric constant κ. No formation energy or thermal conductivity was compared.", "properties": {"density": {"bar": "met", "least_change_taken_as_resolved": "10%"}, "Young's modulus": {"bar": "missed, with an error in a change of 20%, against a bar of 13% and 44% for predicting no change", "least_change_taken_as_resolved": "22%"}, "refractive index": {"bar": "missed, with an error in a change of 11%, against a bar of 3.5% and 22% for predicting no change", "least_change_taken_as_resolved": "13%"}, "mean bond length": {"bar": "missed, with an error in a change of 2.7% among films, against a bar of 2% and 22% for predicting no change", "least_change_taken_as_resolved": "4%"}, "mean coordination number": {"bar": "missed, with an error in a change of 13% (15% among films), against a bar of 10% and 69% for predicting no change", "least_change_taken_as_resolved": "17%"}}, "failed": {"Tauc gap, between like materials": "an error in a change of 29%, against a bar of 9% and 24% for predicting no change"}}, "atoms_in_the_cell": {"As": 22, "Ge": 8, "Se": 44, "Si": 26}, "density_g_per_cm3": 3.697, "youngs_modulus_gpa": 22.39, "mean_coordination": 2.88, "mean_bond_length_angstrom": 2.358, "formation_energy_ev_per_atom": -0.233, "static_dielectric_constant": 7.356, "refractive_index": 2.5, "tauc_gap_ev": 2.048, "bulk_modulus_gpa": 14.351, "shear_modulus_gpa": 9.029, "electronic_dielectric_constant": 5.964, "hse06_gap_between_levels_at_gamma_ev": 2.333, "failures": [], "structure_from_the_learned_potential": {"cubic_cell_side_angstrom": 14.108, "positions_angstrom": {"As": [[3.491, 4.41, 7.325], [8.819, 11.379, 2.036], [10.698, 10.538, 0.652], [10.08, 6.966, 1.637], [7.833, 1.908, 2.339], [9.79, 3.417, 2.497], [13.536, 1.914, 3.621], [9.221, 7.683, 5.394], [0.696, 3.257, 5.256], [8.512, 0.173, 3.978], [10.198, 8.676, 3.419], [7.396, 9.366, 13.991], [2.465, 6.205, 10.731], [7.088, 3.111, 5.324], [7.808, 11.242, 12.427], [6.509, 4.756, 1.151], [2.728, 2.533, 4.009], [1.496, 0.695, 2.854], [6.151, 5.346, 5.649], [4.841, 5.548, 10.924], [7.003, 6.185, 7.815], [10.27, 11.682, 12.643]], "Ge": [[13.772, 10.259, 1.829], [12.375, 7.565, 2.918], [2.151, 4.162, 9.396], [12.241, 0.488, 5.112], [11.342, 9.85, 11.432], [9.471, 3.545, 4.879], [10.524, 5.629, 5.633], [8.542, 0.612, 0.336]], "Se": [[8.181, 11.063, 5.767], [12.61, 10.528, 7.851], [7.946, 1.585, 12.317], [10.657, 7.709, 12.198], [6.104, 2.487, 9.028], [12.618, 5.877, 4.647], [4.495, 10.68, 4.877], [4.259, 7.393, 13.993], [5.129, 14.032, 2.77], [10.876, 0.249, 0.808], [13.938, 4.814, 12.234], [7.487, 5.711, 13.303], [1.235, 8.687, 0.78], [14.095, 3.323, 8.869], [3.788, 13.956, 13.682], [5.958, 10.552, 8.414], [3.065, 3.517, 0.228], [13.854, 1.723, 13.804], [13.238, 0.135, 7.242], [1.884, 13.126, 4.558], [10.927, 5.288, 7.943], [5.437, 13.715, 6.271], [5.873, 7.743, 10.702], [0.662, 12.158, 0.562], [13.803, 7.143, 8.902], [1.255, 13.562, 10.956], [3.468, 6.03, 3.246], [3.076, 6.76, 6.904], [0.27, 4.862, 1.798], [3.152, 2.665, 10.966], [3.153, 10.506, 12.158], [9.216, 0.922, 7.593], [2.697, 0.96, 7.62], [11.945, 12.489, 3.952], [6.314, 8.133, 3.071], [9.47, 12.092, 9.108], [4.123, 10.703, 1.539], [2.056, 9.722, 8.704], [13.711, 10.039, 11.473], [9.232, 8.655, 8.626], [4.644, 13.402, 10.143], [11.493, 1.99, 10.792], [10.64, 3.952, 13.535], [8.727, 4.772, 10.635]], "Si": [[2.25, 10.607, 0.187], [4.154, 12.911, 4.523], [0.807, 3.735, 14.004], [7.495, 12.516, 0.333], [0.63, 1.866, 7.21], [13.981, 9.393, 9.299], [10.181, 13.22, 2.674], [7.817, 2.727, 7.535], [7.565, 6.551, 4.188], [5.148, 6.599, 1.825], [6.011, 11.516, 6.34], [5.4, 4.682, 8.754], [2.399, 4.209, 2.327], [10.781, 10.23, 9.168], [9.993, 1.312, 5.46], [1.98, 7.432, 8.77], [9.65, 2.979, 11.734], [2.841, 0.678, 9.865], [9.616, 8.546, 14.045], [8.793, 4.667, 8.361], [12.496, 3.06, 12.547], [6.265, 7.611, 12.913], [5.125, 12.651, 0.918], [3.226, 12.737, 11.808], [8.446, 5.368, 2.386], [8.186, 10.562, 7.997]]}}, "structure_relaxed_by_dft": {"cubic_cell_side_angstrom": 14.244, "positions_angstrom": {"As": [[3.57, 4.407, 7.405], [8.906, 11.5, 2.064], [10.758, 10.603, 0.66], [10.11, 7.051, 1.618], [7.904, 1.996, 2.289], [9.877, 3.467, 2.497], [13.659, 2.011, 3.71], [9.251, 7.747, 5.41], [0.746, 3.271, 5.363], [8.565, 0.235, 3.925], [10.293, 8.734, 3.458], [7.391, 9.517, 14.071], [2.527, 6.132, 10.858], [7.052, 3.166, 5.334], [7.894, 11.421, 12.552], [6.611, 4.825, 1.058], [2.748, 2.492, 4.08], [1.439, 0.706, 2.922], [6.182, 5.427, 5.705], [4.937, 5.521, 11.033], [7.066, 6.219, 7.888], [10.382, 11.785, 12.811]], "Ge": [[13.926, 10.442, 1.781], [12.406, 7.523, 2.878], [2.221, 4.127, 9.477], [12.291, 0.576, 5.154], [11.428, 9.932, 11.573], [9.45, 3.582, 4.883], [10.515, 5.65, 5.661], [8.612, 0.648, 0.311]], "Se": [[8.314, 11.302, 5.796], [12.804, 10.516, 8.028], [8.076, 1.552, 12.387], [10.646, 7.808, 12.323], [6.139, 2.482, 9.042], [12.551, 5.738, 4.5], [4.633, 10.89, 4.938], [4.317, 7.473, 14.126], [5.174, 14.236, 2.782], [10.946, 0.274, 0.79], [14.073, 4.878, 12.442], [7.607, 5.889, 13.409], [1.326, 8.846, 0.923], [0.048, 3.271, 8.999], [3.859, 14.061, 13.857], [6.146, 10.846, 8.489], [3.077, 3.448, 0.237], [13.911, 1.78, 13.975], [13.241, 0.237, 7.318], [1.944, 13.295, 4.639], [10.988, 5.269, 7.967], [5.528, 13.956, 6.286], [5.851, 7.772, 10.766], [0.749, 12.298, 0.587], [13.952, 7.109, 9.071], [1.319, 13.716, 11.188], [3.7, 5.907, 3.278], [3.068, 6.754, 7.025], [0.397, 4.909, 1.86], [3.257, 2.644, 11.042], [3.233, 10.623, 12.339], [9.18, 0.908, 7.563], [2.652, 0.804, 7.735], [12.011, 12.719, 3.946], [6.378, 8.187, 3.055], [9.743, 12.272, 9.111], [4.217, 10.849, 1.616], [2.094, 9.67, 8.937], [13.815, 10.022, 11.656], [9.31, 8.828, 8.694], [4.684, 13.495, 10.28], [11.616, 2.106, 10.904], [10.691, 4.048, 13.624], [8.71, 4.768, 10.683]], "Si": [[2.368, 10.744, 0.247], [4.225, 13.111, 4.563], [0.809, 3.753, 14.183], [7.582, 12.668, 0.366], [0.645, 1.831, 7.304], [14.139, 9.356, 9.489], [10.237, 13.39, 2.655], [7.834, 2.765, 7.531], [7.611, 6.592, 4.2], [5.256, 6.642, 1.784], [6.145, 11.766, 6.391], [5.47, 4.706, 8.831], [2.507, 4.165, 2.356], [10.921, 10.33, 9.289], [10.017, 1.356, 5.454], [2.004, 7.381, 8.923], [9.728, 3.034, 11.822], [2.879, 0.639, 9.991], [9.598, 8.646, 14.17], [8.847, 4.672, 8.411], [12.584, 3.149, 12.706], [6.3, 7.727, 12.989], [5.215, 12.8, 0.972], [3.3, 12.859, 11.979], [8.509, 5.416, 2.383], [8.367, 10.788, 8.028]]}}, "run_times": ["melt and quench on a learned NEP in LAMMPS, and an anneal on PET-MAD-S 1.6, 6 runs (100 atoms): 1,468 to 1,532 s each on 4 vCPUs (AMD EPYC).", "r²SCAN+rVV10 relaxation in VASP, 6 runs (100 atoms): 403 to 1,152 s each on 16 vCPUs (AMD EPYC, Intel Xeon).", "r²SCAN response to a field in VASP, 4 runs (100 atoms): 1,192 to 3,865 s each on 16 vCPUs (AMD EPYC, Intel Xeon).", "r²SCAN+rVV10 force constants in VASP, 4 runs (100 atoms): 339 to 771 s each on 16 vCPUs (AMD EPYC, Intel Xeon).", "r²SCAN+rVV10 elastic constants in VASP, 6 runs (100 atoms): 586 to 2,527 s each on 16 vCPUs (AMD EPYC, Intel Xeon).", "HSE06 levels in VASP, 4 runs (100 atoms): 161 to 243 s each on 16 vCPUs (AMD EPYC).", "r²SCAN optical spectrum in VASP, 4 runs (100 atoms): 735 to 947 s each on 16 vCPUs (AMD EPYC)."]}